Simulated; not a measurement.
{"formula": "NaTlCeF6", "space_group": "P-31c", "property": "refractive index and optical absorption", "method": {"name": "r²SCAN by independent particles, moved to HSE06's gap, without excitons, local fields, phonons or spin–orbit coupling", "program": "dft", "known_error": "In our tests on 54 crystals with direct gaps over 1.2 eV, it missed the refractive index measured below the gap by 3% on average, while Abbe numbers were about a quarter too high, and absorption near the edge was often only half the measured."}, "notes": ["If p, d or f levels of Tl form a band edge, spin–orbit coupling mixes them, which can brighten a weak or forbidden transition, though not one that parity forbids. r²SCAN misplaces the f levels of Ce, so the transitions from or to them are unreliable.", "The onsets share the error of HSE06's gap. In our three tests on gaps that end in an empty f level, HSE06 without spin–orbit coupling lay 0 to 1.1 eV above the measured optical gap.", "In our tests on five halides of Tl or Pb, HSE06's gap with the coupling was 0.4 to 1.0 eV narrower than the measured one.", "The remaining notes are on the crystal's structure and ground state.", "Without spin–orbit coupling, the gap in r²SCAN of a halide of Tl or Pb is typically about 10% too narrow."], "caution": "Some of these results are doubtful; see the notes after them.", "structure": {"cell": {"a": 6.062, "c": 11.243}, "sites": [["Na", "2c", "1/3", "2/3", 0.25], ["Tl", "2b", 0, 0, 0], ["Ce", "2d", "2/3", "1/3", 0.25], ["F", "12i", 0.0169, 0.3804, 0.647]], "relaxed_in": "r²SCAN", "starting_structure": "a calculated one from the Alexandria database"}, "values": {"refractive_index_at_long_wavelengths": 1.56, "electronic_permittivity": 2.44, "refractive_index_at_589_nm": 1.59, "refractive_index_at_589_nm_by_polarisation": {"across c": 1.6, "along c": 1.58}, "birefringence_at_long_wavelengths": 0.02, "birefringence_at_589_nm": 0.019, "abbe_number": 24, "onset_of_direct_absorption_at_1_per_μm_eV": 3.48, "onset_above_band_gap_eV": 0.07, "onset_of_direct_absorption_at_10_per_μm_eV": 3.78, "direct_absorption_at_589_nm_per_μm": 0, "efficiency_of_an_ideal_solar_cell_0.5_μm_thick_by_direct_absorption_percent": 1.0}, "ground_state": {"method": "r²SCAN", "program": "dft", "energy_above_hull_meV_per_atom": 66, "magnetic_order": "none"}, "notes_on_the_results": {"notes": ["Every transition is moved up by 1.34 eV, which makes the least direct gap 3.41 eV, as in HSE06. That is also its band gap.", "The transition across r²SCAN's least direct gap, at Γ, is forbidden or nearly so: its Kane energy 2|p|²/m is under 0.01 eV. No transition at that point up to 3.0 eV higher has a mean Kane energy of 1 eV.", "The polarisations' onsets lie close together: their spread, from where one reaches 1 per μm to where all do, is 0.05 eV.", "Up to 10 eV, the mean ε₂, smoothed by 0.1 eV, has 8 peaks, of which the lowest in energy and the most prominent are 0.55 at 3.8 eV, 0.89 at 4.2 eV, 1.9 at 6.5 eV and 2.8 at 8.0 eV.", "Spin–orbit coupling, which is left out, narrows the least direct gap by 0.09 eV, and may move the onsets by as much."]}, "run_times": {"this_property": ["HSE06 single point (18 atoms, 32 k-points): 45 s on 16 vCPUs (Intel Xeon).", "r²SCAN single point with independent-particle optics (18 atoms, 75 k-points, 169 bands, k·p interpolation between the k-points): 2.0 min on 4 vCPUs (Intel Xeon).", "r²SCAN single point with independent-particle optics (18 atoms, 75 k-points, 1 k-point for the optics, 53 empty bands): 43 s on 4 vCPUs (Intel Xeon).", "Together these used 23 vCPU-minutes."]}}